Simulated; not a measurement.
{"material": "amorphous Al₇₉Ti₂₁ oxide", "nominal_atomic_percent": {"Al": 30.33, "O": 61.61, "Ti": 8.06}, "how_its_cells_were_made": "The learned potential PET-MAD-S 1.6 cooled 6 melts of about 99 atoms (starting temperature 2800 to 3600 K) at 62 to 79 K/ps, with its pressure corrected to DFT's, to 45% of their starting temperature, and then to 300 K in a few ps. VASP, in r²SCAN+rVV10 without spin, then relaxed each glass's atoms and volume at 0 K. Springs kept the hot anions from pairing. So fast a quench leaves more disorder than a real glass has, and the composition may really crystallise or unmix.", "cells": 6, "density": {"method": "The volume that VASP's r²SCAN+rVV10 gave after the learned potential's quench.", "known_error": "It was 4% from the measured density (root mean square) in 45 oxide glasses and dense films.", "g_per_cm3": 3.38}, "thermal_conductivity": {"method": "Calculated by the harmonic theory of Allen and Feldman, in r²SCAN+rVV10 without spin, by our plane-wave PAW DFT code. That relaxed each cell's atoms again at its volume, to 0.003 eV/Å, and found its force constants by perturbation theory, at 500 eV and Γ. They were interpolated to 4×4×4 wavevectors, with the long-ranged forces of the Born charges. A mode's diffusivity sums its couplings to the others by the heat flux, and we gave that sum's delta function a Gaussian's standard deviation of 1.5 meV, which is four spacings of the lower half of the modes. The modes have Bose–Einstein statistics, and the structure is frozen at every temperature. Anharmonicity, the long free paths of sound waves, any electrons' heat and a film's interfaces are left out.", "known_error": "It usually reads low, and it failed its check on films. For about 55 bulk oxide glasses at room temperature, it gave a median 0.8 of the measured value, and 0.65 to 1.1 for eight in ten. About a quarter of those were measured as diffusivities, which we multiplied by our own heat capacities. For 19 oxide and nitride films the median was 0.8 too, but that range was 0.5 to 1.6, and it predicted the changes between one laboratory's films no better than assuming none. In–Zn and In–Ga–Zn oxides read 0.45 to 0.75, and no oxide of Hf or Zr could be checked. Other temperatures are nearly unchecked, and the cold values can be much lower still, as Si₃N₄'s was at 100 K.", "numerical_tests": "In tests on three to fourteen oxide cells each, other k-points, a higher cutoff or HSE06 moved the value at 300 K by under 2%. Twice the atoms moved Al₂O₃'s by 2%, and SiO₂'s by −1 ± 8%. VASP's force constants, with our own sum, agreed within 3% in two cells.", "cautions": ["Some of these results are doubtful; see the notes after them."], "at_300_k_w_per_m_k": 1.45, "its_standard_error_over_the_cells": 0.02, "by_cell_at_300_k_w_per_m_k": {"1": 1.52, "2": 1.44, "3": 1.37, "4": 1.47, "5": 1.39, "6": 1.49}, "thermal_diffusivity_at_300_k_mm2_per_s": 0.57, "by_temperature_w_per_m_k": {"100 K": 0.548, "150 K": 0.871, "200 K": 1.12, "250 K": 1.31, "300 K": 1.45, "400 K": 1.62, "500 K": 1.72, "600 K": 1.79}, "notes_on_the_results": {"cautions": ["In cell 6, halving or doubling the Gaussian changes the value at 100 K by 12%."]}}, "minimum_thermal_conductivity": {"method": "Cahill and Pohl's formula, for comparison, with the speeds of sound from Voigt's averages of VASP's r²SCAN+rVV10 elastic constants. For those a learned potential proposed how the ions follow a strain.", "known_error": "For about 75 oxides and nitrides, the value at 300 K was a median 1.0 times the measured one, and 0.7 to 1.6 for eight in ten. Such cells' Young's moduli average about a fifth under the measured ones, so the speeds are probably a tenth low.", "longitudinal_and_transverse_speeds_km_per_s": [7.75, 4.17], "at_300_k_w_per_m_k": 1.4, "at_high_temperature_w_per_m_k": 1.8}, "thermodynamics": {"method": "Our harmonic sums over the same r²SCAN+rVV10 modes of our DFT code, at constant volume.", "known_error": "They weren't checked against measurements. They leave out anharmonicity, expansion, the glass transition and the configurational entropy.", "heat_capacity_j_per_g_k": {"100 K": 0.217, "150 K": 0.386, "200 K": 0.535, "250 K": 0.656, "300 K": 0.751, "400 K": 0.88, "500 K": 0.958, "600 K": 1.01}, "vibrational_entropy_at_300_k_j_per_k_and_mole_of_atoms": 13.7, "zero_point_energy_mev_per_atom": 87.7}, "vibrations": {"method": "Our sums over the same harmonic r²SCAN+rVV10 modes and Allen–Feldman diffusivities of our DFT code, with the cells pooled. A participation ratio is 1 where all atoms share a mode's energy equally.", "known_error": "They weren't checked against measurements. In four cells of various glasses, VASP's wavenumbers agreed within about 5 cm⁻¹ (root mean square). So small a cell describes the lowest band poorly, and overstates a localised mode's participation ratio.", "columns": ["per cent of the modes", "their mean diffusivity in mm²/s", "per cent of the conductivity at 300 K", "their mean participation ratio at Γ", "per cent of the infrared intensity at Γ, by the Born charges of every cell"], "by_wavenumber_per_cm": {"0 to 100": [2.3, 1.393, 8.5, 0.29, 0.4], "100 to 200": [11.0, 0.742, 20.7, 0.46, 2.6], "200 to 300": [15.0, 0.629, 22.3, 0.49, 5.2], "300 to 400": [15.1, 0.581, 18.6, 0.5, 11.9], "400 to 500": [13.1, 0.518, 12.5, 0.47, 14.4], "500 to 600": [12.7, 0.426, 8.4, 0.43, 20.5], "600 to 700": [10.7, 0.326, 4.4, 0.38, 19.4], "700 to 800": [9.3, 0.273, 2.5, 0.3, 14.6], "800 to 900": [7.0, 0.282, 1.6, 0.23, 7.1], "900 to 1000": [3.5, 0.252, 0.5, 0.11, 3.3], "1000 to 1100": [0.2, 0.128, 0.0, 0.03, 0.5]}}, "dielectric_response": {"method": "Perturbation theory in r²SCAN+rVV10 by our DFT code, on a shifted 2×2×2 mesh, with the ions' part from the harmonic modes at Γ. One soft mode can dominate that part in a cell, so these are medians over every cell.", "known_error": "These weren't themselves checked against measurements. In 356 oxide cells both constants were a median 2% above those of a method in VASP, whose static constant erred by about 25% against measured oxides. That one was 1.6 to 1.8 times too high for five of nine films with much La or Zr, and only 0.4 to 0.6 of the four highest measured constants, those of Nb₂O₅, SrTa₂O₆, LaLuO₃ and a bismuth borate.", "electronic_dielectric_constant": 3.36, "static_dielectric_constant": 11.8, "mean_born_charges_e": {"Al": 2.94, "O": -2.0, "Ti": 4.23}}, "run_times": ["r²SCAN+rVV10 relaxation, perturbation theory with a field and Allen–Feldman sums in our DFT code, 6 runs (99 atoms): 315 to 770 s each on 16 vCPUs (AMD EPYC)."]}